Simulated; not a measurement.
{"formula": "Ca6SnO8", "space_group": "Fm-3m", "property": "point defect", "of": {"defect": "Li on Ca's site"}, "method": {"name": "r²SCAN supercell at one k-point, searched from several starting structures in PBEsol, corrected for its size, and set against HSE06's band edges", "program": "VASP 6.6.1, with our DFT code for the band edges and the permittivity, and pydefect 0.10.1 for the correction", "known_error": "Twenty-four acceptors' levels were 0.26 eV from measured ones on average, and mostly too deep, and localised holes were up to 0.8 eV too deep; formation energies were 0.5 eV off for Schottky and Frenkel pairs, nearly all in halides, and a like calculation of neutral oxygen vacancies was 0.8 eV off."}, "notes": ["The remaining notes are on the crystal's structure and ground state.", "The gap in r²SCAN is typically 20 to 30% too narrow, by our tests."], "caution": "Some of these results are doubtful; see the notes after them.", "structure": {"cell": {"a": 9.521}, "sites": [["Ca", "24d", 0, 0.25, 0.25], ["Sn", "4a", 0, 0, 0], ["O", "8c", 0.25, 0.25, 0.25], ["O", "24e", 0.2208, 0, 0]], "relaxed_in": "r²SCAN", "starting_structure": "a calculated one, made by putting other elements into a structure from the Materials Project or the Crystallography Open Database and relaxing it with the learned potential PET-OMat"}, "values": {"host_band_gap_eV": 4.9, "stable_charges": null, "transition_levels": [{"charges": "+2/+1", "above_valence_band_eV": null, "below_conduction_band_eV": null}, {"charges": "+1/0", "above_valence_band_eV": null, "below_conduction_band_eV": null}, {"charges": "0/-1", "above_valence_band_eV": 1.09, "below_conduction_band_eV": 3.81, "kind": "hole localised at the defect"}], "formation_energy_with_fermi_level_at_valence_band_top_eV": {"+2": 1.03, "+1": null, "0": 1.86, "-1": 2.95}, "formation_energy_with_fermi_level_in_mid_gap_eV": 0.5, "growth_for_these_energies": {"favours_the_defect": "most", "chemical_potentials_from_elements_at_0_K_eV": {"Li": -2.51, "Ca": -5.34}, "in_equilibrium_with": ["the phases into which the crystal would decompose, in its place", "O₂ gas at 1000 K and 1 bar", "solid Ca₂SnO₄ from the Materials Project", "solid Li₂SnO₃"]}, "unpaired_electrons": {"+2": 1, "+1": 0, "0": 1, "-1": 0}, "capture_of_a_carrier": {"charge_before": 0, "captures": "electron", "zero_phonon_line_eV": 3.81, "relaxation_energy_eV": 0.91, "mean_phonon_energy_meV": 53, "huang_rhys_factor": 17.2, "classical_barrier_to_nonradiative_capture_eV": 2.31, "emission_peak_if_radiative_eV": 2.9, "emission_width_at_300_K_eV": 0.59}}, "ground_state": {"method": "r²SCAN", "program": "our DFT code", "energy_above_hull_meV_per_atom": 14, "magnetic_order": "none"}, "notes_on_the_results": {"notes": ["Charges from +3 to −1 were calculated, in a supercell of 60 atoms whose images lie 9.5 Å apart. There, at one mean-value k-point, away from Γ, VASP relaxed 15 defect structures with PBEsol, and then, with r²SCAN, the best at each charge that the defect held. A relaxation stops, often at its first step in the second functional, once it is predicted to gain under 4 meV more in the first or 8 meV in the second, and that gain is counted. One that runs out of steps may have up to 50 meV left. The size correction (after Kumagai and Oba) uses a static permittivity of 11.1.", "Aligned by the mean electrostatic potential, HSE06's valence-band top lies 0.73 eV below r²SCAN's, and its conduction-band bottom 0.29 eV above r²SCAN's, whose gap is 3.89 eV with the supercell's settings. These values leave out spin–orbit coupling, which hardly changes the ground state's gap. Unless it is said below, a deep level stays put while those edges move, so its depth changes by that edge's shift.", "The charges' crossing (+2/−1) lies 0.64 eV above the valence-band top. At the level (0/−1) the hole is localised on a single O (one with 5 Ca and 1 Li neighbours). Its energy is taken from the orbital that it empties, in the distorted cell with that orbital filled, since r²SCAN would spread it out, and moves with the valence-band top from r²SCAN to HSE06.", "At a charge of −1, it has 6 O at 2.39 to 2.45 Å, where Ca had 6 O at 2.39 Å. At a charge of +2, with one unpaired electron and 61% of the atoms' spin on two O, it has 4 O at 1.88 to 2.12 Å, where Ca had 6 O at 2.39 Å (of which 2 O are now 2.87 to 2.90 Å away), and lies 0.6 Å off the site, and one O atom has moved 2.2 Å off its site, and two O have formed a bond of 1.42 Å. At a charge of 0 the defect has the localised hole. 74% of its orbital is on one O. The O's 5 bonds to Ca, of 2.35 Å, lengthen by between 0.04 and 0.07 Å, and its bond to Li, of 2.41 Å, lengthens by 0.34 Å.", "These energies put the crystal 14 meV per atom above its competing phases of other formulas, which is within the functional's error, so it is taken as level with them, which narrows the chemical potentials' range or fixes them.", "At a charge of 0 the defect can capture an electron from the conduction-band bottom, which frees 3.81 eV. The atoms then move, by 1.4 amu^½ Å in mass-weighted distance, and give 0.91 eV to phonons, so the emission peaks at 2.90 eV. Of that relaxation, 0.43 eV is the correction for the cell's size, mostly for the ions' polarisation beyond it. The motion and its forces are only those within the cell. By the forces that set off that motion, the phonons' mean energy is 53 meV, and so the Huang–Rhys factor is 17. That makes the band 0.52 eV wide at half its height in the cold, and 0.59 eV at 300 K. The two states' parabolas cross 2.3 eV up, which is the classical barrier to capture without light. Any error in HSE06's gap passes into these energies. Stiff modes rule the phonons' mean energy, so the Huang–Rhys factor is a lower bound. In our tests in GaN, this method's emission peaks were 0.15 to 0.9 eV too low.", "The closed shell at a charge of +1 came out unstable beside a stable open one, from whose structure it wasn't started. So a lower form or spin of it may have been missed, and its energy and levels aren't settled. By this method a hole also traps itself in the perfect crystal, by 0.58 eV, so no more than the rest of its depth binds it to the defect.", "These numbers aren't settled, and are only for information. The charges that came out stable are +2, 0 and −1. With the Fermi level at the valence-band top, the formation energy came out at 1.70 eV at a charge of +1. Counted from the valence-band top, the runs put the level (+2/0) at 0.41 eV.", "O₂ is taken as no richer than at 1000 K and 1 bar, and all else is at 0 K. With the Fermi level less than 1.95 eV below the conduction-band bottom its energy is below zero, so it would form until it had pushed the Fermi level back.", "Its structure at a charge of +1 isn't described here, and may differ by bonds that are broken or made. Only the nearest neighbours are listed, so longer bonds may be left out. HSE06 often makes so wide a gap too narrow, by a few tenths of an eV or, in the widest, by over 2 eV, so levels may lie further from one edge or both than is given, and one just inside the true gap may be missed. The edges' error also passes into the formation energies of charged states, and of those with a shallow or localised carrier."]}, "run_times": {"this_property": ["Our DFT code, r²SCAN single point (15 atoms, 4×4×4 k-mesh): 5 s on 4 vCPUs (Intel Xeon).", "Our DFT code, HSE06 single point with band energies (15 atoms, 3×3×3 k-mesh, bands at 1 k-point): 18 s on 16 vCPUs (AMD EPYC).", "Our DFT code, r²SCAN single point with band energies (15 atoms, 5×5×5 k-mesh, bands at 4 k-points): 10 s on 4 vCPUs (AMD EPYC).", "Our DFT code, r²SCAN DFPT Γ-point phonons, permittivity and Born charges with their ground state (15 atoms, 4×4×4 k-mesh, further k-points of its own for the field's response): 35 s on 16 vCPUs (Intel Xeon).", "pydefect, finite-size charge corrections, 19 runs: 2 to 4 s each on 4 vCPUs (AMD EPYC), summing to 55 s.", "Its runs, timed or not, include those on the perfect crystal, and any on an element, but not those behind its hull of competing phases."]}}